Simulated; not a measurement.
{"formula": "Na4GaBr5", "space_group": "C2/m", "property": "orbital make-up of the electronic states", "method": {"name": "r²SCAN+rVV10, with Löwdin's projections of the states", "program": "our DFT code", "known_error": "In our tests on 61 crystals, our DFT code and VASP agreed within 0.05 eV on a centre and 1 point on a share nine times in ten, but another choice of orbitals often changes a share by 10 to 60% of itself, and typically moves a centre by 0.1 eV, or by 0.3 for an early metal's d and 0.7 for a metal's p."}, "notes": ["Our DFT code projects the states on free atoms' orbitals, made orthogonal by Löwdin's method, and our own script averages over energy, so counts and shares are approximate.", "A shell's centre is the mean energy of the middle 80% of its filled states, over all its element's atoms, and its marks are the means around their 10% and 90% points. Its count includes its share of the bonds, so a formally empty shell has one too.", "Energies are from the valence-band top, and states are counted down to −17 eV. A shell may have gaps between its marks, so its centre is a mean and needn't be a level. Weight in a distant band can pull a mark far out, and the centre too.", "The shares of the highest filled and the lowest empty state are means over any states that are degenerate with them. Those within 0.3 eV can differ, since a flatter band nearby can outweigh that state.", "The rest of the states lies in shells that aren't named, such as most elements' outer s, or in no orbital, as between the atoms. Most metals' empty p shells aren't projected on, so their neighbours' counts and shares take in part of that weight.", "These states are calculated without spin–orbit coupling, which would split Br 4p.", "The remaining notes are on the crystal's structure and ground state.", "The gap of a halide in r²SCAN+rVV10 is typically 25 to 35% too narrow, by our tests."], "structure": {"cell": {"a": 14.045, "b": 4.202, "c": 10.39, "beta": 119.69}, "sites": [["Na", "4i", 0.2033, 0, 0.7958], ["Na", "4i", 0.4039, 0, 0.6022], ["Ga", "2a", 0, 0, 0], ["Br", "2c", 0, 0, 0.5], ["Br", "4i", 0.2032, 0, 0.3095], ["Br", "4i", 0.3929, 0, 0.1064]], "relaxed_in": "r²SCAN+rVV10", "starting_structure": "a calculated one from the Alexandria database"}, "values": {"filled_shells": {"Ga 4s": {"electrons_per_atom": 1.9, "centre_eV": -2.88, "lower_mark_eV": -4.8, "upper_mark_eV": -0.1}, "Ga 4p": {"electrons_per_atom": 1.0, "centre_eV": null, "lower_mark_eV": null, "upper_mark_eV": -2.1}, "Br 4p": {"electrons_per_atom": 5.6, "centre_eV": -2.24, "lower_mark_eV": -3.3, "upper_mark_eV": -1.5}}, "shares_within_0.3_eV_of_the_valence_band_top_percent": {"Br 4p": 57, "Ga 4s": 40, "the rest": 3}, "shares_within_0.3_eV_of_the_conduction_band_bottom_percent": {"Ga 4p": 67, "Br 4p": 12, "the rest": 21}, "shares_of_the_highest_filled_state_percent": {"Br 4p": 61, "Ga 4s": 37, "the rest": 2}, "shares_of_the_lowest_empty_state_percent": {"Ga 4p": 69, "Br 4p": 6, "the rest": 25}}, "ground_state": {"method": "r²SCAN+rVV10", "program": "our DFT code", "energy_above_hull_meV_per_atom": 50, "magnetic_order": "none"}, "notes_on_the_results": {"notes": ["Part of Ga 4p lies far down, among the s bands, which pull its lower mark down to −14.4 eV, and can pull its centre too, which comes out at −4.33 eV, so neither is given as a value."]}, "run_times": {"this_property": ["Our DFT code, r²SCAN+rVV10 single point with density of states (10 atoms, 7×7×7 k-mesh, 14×14×14 k-mesh for the density of states): 66 s on 16 vCPUs (Intel Xeon)."]}}